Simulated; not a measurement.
{"formula": "Eu2Ge", "space_group": "Pnma", "property": "optical response and colour of a metal", "method": {"name": "r²SCAN", "program": "dft", "known_error": "In our tests on 21 metals, its reflectance near 633 nm missed the measured one by 4 percentage points in the median, but by 19 to 28 in copper, TiN and AuAl₂, and in an earlier test by 38 in VN."}, "notes": ["The spectrum is that of independent particles, without local fields or spin–orbit coupling. The free electrons' damping isn't calculated, but taken as 0.1 eV. The transitions between bands are smeared by 0.1 eV, and their lifetimes, which would smooth peaks and dips, are left out.", "A reflectance is a flat surface's at normal incidence, and the colour is that of its mirror reflection in daylight. They and ε are means over polarisations. The film is free-standing and has that mean ε, and the sunlight is AM1.5G. The sphere is far smaller than the wavelength, and a value for a range is a mean over photon energy.", "These are the figures of the magnetic order that is given, and can change much with that order. The plasma energy and colour can be far off if the moments are false. r²SCAN misplaces the f levels of Eu, so the transitions from or to them are unreliable.", "The remaining notes are on the crystal's structure and ground state.", "r²SCAN puts Eu's filled 4f levels too high, which narrows the gap of a compound of divalent Eu or closes it, and its volume can be 5% too small.", "r²SCAN can choose the wrong magnetic order in a metal."], "caution": "Some of these results are doubtful; see the notes after them.", "values": {"unscreened_plasma_energy_of_free_electrons_eV": null, "polarisation_of_plasmon_and_onset": "none, as they are those of the mean ε", "lowest_plasmon_eV": null, "interband_onset_eV": null, "reflectance_percent": {"450 nm": 46, "550 nm": 46, "633 nm": 43, "650 nm": 43}, "permittivity_at_633_nm": {"ε1": 11, "ε2": 15}, "interband_ε2": {"0.5 eV": 35, "0.75 eV": 22, "1 eV": 13, "1.25 eV": 8.6, "1.5 eV": 10, "2 eV": 15, "3 eV": 12, "5 eV": 6.1}, "colour_CIELAB": {"L*": 73, "a*": 0, "b*": 0, "C*": 0}, "sunlight_absorbed_by_an_opaque_piece_percent": 57, "daylight_through_a_10_nm_film_percent": 28, "width_of_hyperbolic_range_eV": 0.0, "absorption_of_a_small_sphere_in_water_um2_per_um3": {"400 to 700 nm": 14, "700 to 1350 nm": 5.2}, "mean_interband_ε2_from_800_to_2500_nm": 16}, "structure": {"cell": {"a": 7.693, "b": 4.928, "c": 9.433}, "sites": [["Eu", "4c", 0.0249, 0.25, 0.1787], ["Eu", "4c", 0.1522, 0.25, 0.5765], ["Ge", "4c", 0.2467, 0.25, 0.8922]], "relaxed_in": "r²SCAN", "starting_structure": "a measured one from the Crystallography Open Database"}, "ground_state": {"method": "r²SCAN", "program": "dft", "energy_above_hull_meV_per_atom": 0, "magnetic_order": "ferromagnetic"}, "notes_on_the_results": {"notes": ["In this method it is a semimetal, whose few free carriers depend on how the Fermi level is smeared. Their plasma energy comes out about 0.7 eV (0.7 along a, 0.7 along b and 0.8 along c), which is too rough to count as a value, and the plasmon gets none either.", "Up to 8 eV, the mean ε₂ of the transitions between bands has local peaks of 35 at 0.5 eV and 17 at 2.2 eV. It is already over 1 at 0.3 eV, the lowest energy that is looked at, so no onset is given.", "At 633 nm, depending on the polarisation, it reflects 45% along a, 39% along b and 47% along c, a contrast of 8 points.", "The absorption of a small sphere of it in water has no strong, clear peak between 0.5 and 5 eV, but rises to 89 μm² per μm³ by 5 eV. The sphere's plasmon needs ε₁ near −3.5 and a small ε₂.", "From 3.12 eV to 4.35 eV, ε₁ is negative for one polarisation and positive for another, and that is the widest of several such stretches. But to count as hyperbolic it has to be larger in size than ε₂ in both, and no such range is 0.05 eV wide. Within that stretch it comes nearest at 4.12 eV, where ε is −1.7 + 7.6i along a, 2.3 + 9.5i along b and −1.7 + 7.5i along c."]}, "run_times": {"this_property": ["r²SCAN single point with independent-particle optics (12 atoms, 240 k-points, 193 empty bands, spin-polarised): 4.6 h on 16 vCPUs (AMD EPYC)."]}}